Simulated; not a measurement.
{"formula": "Ca2CuAu3Sn4", "space_group": "P-4m2", "property": "Mössbauer parameters", "of": {"nucleus": "197Au"}, "method": {"name": "r²SCAN", "program": "dft", "known_error": "Those of linear gold(I) were 11 to 38% too small, and those of square-planar gold(III) up to 1.9 mm/s off, most of all where the measured one is near zero."}, "notes": ["Spin–orbit coupling is left out, which can move the gradients at and beside Au and Sn. In our tests it moved some heavy elements' by next to nothing, and Bi's in Bi₂Se₃ by over half.", "The line was fitted to shifts from −1.47 to +2.45 mm/s, so one outside that range may be further off."], "caution": "Some of these results are doubtful; see the notes after them.", "values": {"sites": {"Au1": {"isomer_shift_mm_per_s": null, "quadrupole_splitting_mm_per_s": -0.49, "Vzz_1e21_V_per_m2": -4.61, "asymmetry": 0, "Vzz_axis": "along c"}, "Au2": {"isomer_shift_mm_per_s": null, "quadrupole_splitting_mm_per_s": -1.13, "Vzz_1e21_V_per_m2": -10.7, "asymmetry": 0.06, "Vzz_axis": "along c (towards a neighbouring Sn)"}}}, "structure": {"cell": {"a": 4.502, "c": 11.582}, "sites": [["Ca", "2g", 0, 0.5, 0.2307], ["Cu", "1a", 0, 0, 0], ["Au", "1b", 0.5, 0.5, 0], ["Au", "2g", 0, 0.5, 0.6462], ["Sn", "1c", 0.5, 0.5, 0.5], ["Sn", "1d", 0, 0, 0.5], ["Sn", "2g", 0, 0.5, 0.8739]], "relaxed_in": "r²SCAN", "starting_structure": "a calculated one from the Alexandria database"}, "ground_state": {"method": "r²SCAN", "program": "dft", "energy_above_hull_meV_per_atom": 65, "magnetic_order": "none"}, "notes_on_the_results": {"notes": ["The parameters are for atoms at rest. Velocities are for the γ ray of 77.3 keV. The splitting has the sign of eQVzz, for the ground level's tabulated quadrupole moment Q of +547 mb (Stone, IAEA, INDC(NDS)-0833, 2021). A site's number counts its element's sites in the structure's order.", "At Au1 the isomer shift comes out as +2.71 mm/s.", "At Au1, a coarser mesh of k-points changes the quadrupole splitting by 0.04 mm/s.", "At Au2 the isomer shift comes out as +3.49 mm/s.", "By Löwdin's projections in the DFT code, Au1's d orbitals hold 9.64 electrons, and dxy + dx²−y² − (dxz + dyz)/2 − dz² is +0.02, with z along the axis of Vzz; Au2's d orbitals hold 9.64 electrons, and dxy + dx²−y² − (dxz + dyz)/2 − dz² is +0.02, with z along the axis of Vzz. These counts move charge from anions to cations, so they compare only between sites with like neighbours, and to about 0.03 electron. A positive imbalance makes Vzz more positive, but uneven p orbitals, which aren't counted, often outweigh it.", "The isomer shift is against a source in Pt, from the density at the nucleus by a straight line that is fitted to the measured shifts of 12 sites. It misses those by nearly a fifth of their range, so the shift isn't given as a value."]}, "run_times": {"this_property": ["r²SCAN single point with electric field gradients (10 atoms, 1,620 k-points): 2.8 min on 4 vCPUs (Intel Xeon).", "r²SCAN single point with electric field gradients on a coarser k-mesh as a check (10 atoms, 784 k-points): 55 s on 4 vCPUs (Intel Xeon).", "r²SCAN single point (10 atoms, 384 k-points): 47 s on 4 vCPUs (AMD EPYC).", "Together these used 18 vCPU-minutes."]}}